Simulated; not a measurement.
{"formula": "YCu3O4", "space_group": "Pm-3n", "property": "magnetic ground state among collinear orders", "method": {"name": "r²SCAN", "program": "dft", "known_error": "On oxides and halides that come out as metals without a U in our tests, it told rightly whether a magnet has a net moment or is an antiferromagnet in 25 of 44, and gave moments to 32 of 38 that have no magnetic order. Its competing phases and elements may have used one too. Put on one zero, their energies agreed within 0.13 meV per atom in nine of ten, but about one magnetic run in fifty ended in another state."}, "notes": ["The moments are spins alone, and a site's is that within a sphere whose radius is about 0.4 of its atom's shortest bond.", "r²SCAN binds monovalent Cu in oxides too weakly against divalent Cu and the metal, by about 0.1 eV for each Cu atom in our test against measurement. So it makes Cu₂O unstable against CuO and Cu, though the real one is stable.", "Without a U, r²SCAN can turn an insulating oxide or halide with moments into a metal.", "r²SCAN can give a metal moments that are too large, or that the real one lacks, and can choose the wrong order."], "caution": "Some of these results are doubtful; see the notes after them.", "structure": {"cell": {"a": 5.595}, "sites": [["Y", "2a", 0, 0, 0], ["Cu", "6c", 0.25, 0, 0.5], ["O", "8e", 0.25, 0.25, 0.25]], "relaxed_in": "r²SCAN", "starting_structure": "a calculated one from the Alexandria database"}, "values": {"magnetic_order": "antiferromagnetic", "kind_of_order_is_decided_in_this_method": true, "net_moment_μB_per_formula_unit": 0.0, "site_moments_μB": {"Cu": [0.34, -0.34], "O": [0.15, -0.15, 0.04, -0.04]}, "list_of_orders": [{"order": "the ground state's order (spins opposed in half of the Cu–Cu pairs at 2.80 Å, half at 3.43 Å and half at 5.24 Å)", "energy_meV_per_magnetic_atom": -12.2}, {"order": "spins opposed in 2/3 of the Cu–Cu pairs at 2.80 Å, 1/3 at 3.43 Å and 2/3 at 5.24 Å", "energy_meV_per_magnetic_atom": -11.1}, {"order": "spins opposed in 2/3 of the Cu–Cu pairs at 2.80 Å, 2/3 at 3.43 Å and 1/3 at 5.24 Å", "energy_meV_per_magnetic_atom": -10.6}, {"order": "spins opposed in 1/3 of the Cu–Cu pairs at 2.80 Å, 2/3 at 3.43 Å and 1/3 at 5.24 Å", "energy_meV_per_magnetic_atom": -8.5}, {"order": "spins opposed in all of the Cu–Cu pairs at 2.80 Å, half at 3.43 Å and half at 5.24 Å", "energy_meV_per_magnetic_atom": -4.1}, {"order": "parallel spins (0.4 μB on Cu)", "energy_meV_per_magnetic_atom": 0}]}, "ground_state": {"method": "r²SCAN", "program": "dft", "energy_above_hull_meV_per_atom": 69}, "notes_on_the_results": {"notes": ["By their coarse meshes of k-points, the list's energies can be several meV off.", "Spins are opposed in half of the Cu–Cu pairs at 2.80 Å and in half at 3.43 Å. The spins form (111) layers 1.6 Å apart, two up and two down.", "This is the lowest state found from 12 collinear starts. The list's distances and energies, per Cu, are from rougher runs with fewer k-points, on the structure relaxed from parallel spins. With the two compared states relaxed and with the full k-points, this state lies 12.7 meV per Cu below parallel spins. The list leaves out further states, from −7.0 up.", "In its magnetic order, a distortion shifts atoms by up to 0.02 Å, which is averaged out in the structure that is given."]}}